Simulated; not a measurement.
{"formula": "Ba2ZnS3", "space_group": "Pnma", "property": "band gap under pressure", "method": {"name": "r²SCAN+rVV10, from cells of slightly less and more volume with the shape and atoms relaxed, at 0 K", "program": "dft", "known_error": "In our tests of r²SCAN on nine mostly stiff crystals without moments, the gap's dE/d ln V was on average 1.0 eV from the measured one and its dE/dP 7 meV per GPa, though a soft crystal's error per GPa can be many times that."}, "notes": ["The remaining notes are on the crystal's structure and ground state.", "The gap in r²SCAN+rVV10 is typically 20 to 30% too narrow, by our tests."], "values": {"gap_slope_with_pressure_meV_per_GPa": -37.4, "gap_slope_with_log_volume_eV": 1.81, "least_direct_gap_slope_with_log_volume_eV": 1.81, "hydrostatic_bulk_modulus_GPa": 48.5}, "structure": {"cell": {"a": 8.78, "b": 4.242, "c": 16.987}, "sites": [["Ba", "4c", 0.0808, 0.25, 0.2124], ["Ba", "4c", 0.2481, 0.25, 0.9553], ["Zn", "4c", 0.1358, 0.25, 0.6348], ["S", "4c", 0.1813, 0.25, 0.771], ["S", "4c", 0.3714, 0.25, 0.5714], ["S", "4c", 0.491, 0.25, 0.102]], "relaxed_in": "r²SCAN+rVV10", "starting_structure": "a calculated one from the Materials Project"}, "ground_state": {"method": "r²SCAN+rVV10", "program": "dft", "energy_above_hull_meV_per_atom": 0, "band_gap_eV": 2.37, "magnetic_order": "none"}, "notes_on_the_results": {"notes": ["With 2% less and more volume (steps of 0.02 in ln V), and the shape and atoms relaxed, the pressure changes by +1.02 and −0.92 GPa, which is a bulk modulus of 48.5 GPa. Each 1% of volume changes a by 0.40%, b by 0.30% and c by 0.31%.", "The r²SCAN+rVV10 gap changes by −38 meV when squeezed and by +35 meV when stretched, so dE/d ln V is 1.81 eV and dE/dP is −37.4 meV per GPa.", "The gap stays direct, so the least direct gap has nearly the same slope."]}, "run_times": {"this_property": ["r²SCAN+rVV10 relaxation in a fixed cell, 6 runs (24 atoms, 72 k-points): from 21 s (1 step) to 39 s (4 steps) on 16 vCPUs (AMD EPYC), summing to 3.1 min.", "r²SCAN+rVV10 single point with band energies, 3 runs (24 atoms, 16 k-points, bands at 44 k-points): 17 to 20 s each on 16 vCPUs (AMD EPYC), summing to 56 s.", "Together these used 64 vCPU-minutes."]}}